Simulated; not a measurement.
{"series": "XPS lines: the Si vacancy in a stack of SiO₂ on 4H-SiC(11-20), by its depth at interface 2, 4H-SiC(11-20) under SiO₂", "what_changes": "its depth. The atom with the hole differs too, as each member says", "about": "These values are gathered from the members' own records, and the series may have further members that aren't given here. A pair of members is compared in the methods that have both. The methods disagree on it if two put it in opposite orders, each by more than any stated margin, and it's otherwise too close to tell if one is within that margin. Signs are counted likewise. A percentage is null where the mean size is within the margin. Agreement between methods doesn't show that they're right.", "quantities": [{"quantity": "the change that the defect makes in an atom's C 1s binding energy, in eV, with the defect in charge −2", "methods_and_checks": ["XPS binding energies by ΔSCF in VASP 6.6.1, with plane waves to 420 eV and PAW potentials, in the screened hybrid HSE06, the meta-GGA r²SCAN and the GGA PBEsol, each self-consistent. A binding energy is the total energy with one core electron taken from one atom, less the ground state's, with the atoms held. The valence electrons relax about the hole. The hole is spherical and has no spin, and the other core electrons are frozen, so there are no multiplets, spin–orbit splittings, satellites or widths. The structures were relaxed beforehand in our DFT code's HSE06. The runs have the one k-point (¼, ¼, ¼). The electron leaves the cell, and the hole's periodic images are removed by this study's own solution of Komsa and Pasquarello's model, with the layers' calculated optical permittivities. That leaves a lone hole at its nearest interface, with the thick layer on each side going on for ever, and with any layer of under 8.5 Å between them as it is. No layer has free carriers. The defect has the lowest form that a search found near its site, from starts that were built by rule or proposed by learned potentials. It's named as it was built, and its bonds show what it became. Only a few of the added and near atoms have a hole. Most near ones were picked for a bond to an added atom or for the largest change of their potential in our DFT code, so they aren't typical. Each charge has the spin that a search for lower electronic states found in our DFT code, and keeps it with the hole. Of the charges that stayed at the defect, those given are up to three that HSE06 has lowest as the Fermi level crosses the gap of 4H-SiC, with the one at its top, and the neutral one of a bare O vacancy. None under −4 was tried, and those over +4 only for some impurities and added protons. The defect's own images are removed by that model too, with static permittivities, and its cell is lined up with the clean stack at the far atoms. Each binding energy is calculated as a difference from the same line in a gas, and put on an absolute scale by the measured C 1s at 290.91 eV in CH₄ (as given in Huang, J. Chem. Theory Comput., 20, 7990, 2024). A shift uses no measured value. The valence edge of 4H-SiC is its bulk's, at the layer's middle in the clean stack, in each functional's own bands, and a crystal's includes spin–orbit coupling. Its distance from this cell's last filled level is our DFT code's, with r²SCAN's for PBEsol. A measurement from the Fermi level is higher by that level's height over the edge. Against measurements, this study's HSE06 values (r²SCAN's at metals) were off on average by 0.32 eV (28.4%) in 55 shifts of atoms at interfaces or defects (with the right sign in 50 of the 51 of 0.3 eV or more), 0.33 eV (12.1%) in 16 shifts between layers (with the right sign in 16 of the 16 of 0.3 eV or more) and 0.42 eV (42% of a typical shift of 1 eV) in 38 lines counted from another element's or from a metal's Fermi level. Our marks are 25% with nine right signs in ten for each of the first two groups, and 0.5 eV for the third. By those, the first misses. Without GeO₂'s values, whose miss led us to change Ge's PAW file, the first group was 0.29 eV (26.6%) off, and the first misses. 49 more measured values have no calculated one. A measured peak's assignment to a bonding is itself often inferred, and some were measured on another shell, as Ga's and Ge's 3d. As a test of the frozen core, HSE06's shifts between gas molecules were set against all-electron ΔSCF in PySCF: C 1s was, on average over 6 shifts, 0.09 eV (2%) off, mostly too large. Each value is one atom's, in one small model, and atoms of one bonding differ by a few tenths of an eV in a glass. The core is frozen but for the hole."], "members": [{"member": "a vacancy of Si (built at Si13), 0.7 Å into the 4H-SiC from interface 2: C14, 0.7 Å from the defect's centre, with bonds to two C and one Si", "note": "With the defect in charge −2, a neighbouring C has moved into the vacant site; C14 lies 1.7 Å from its own site in the clean stack; Si15 lies 2.8 Å from its own site in the clean stack; C14 has moved onto the site of Si13; in a cell of twice the area, where it may have relaxed to another form, the potential at these atoms differs by up to 0.38 eV in our DFT code's HSE06.", "HSE06": -1.1, "r²SCAN": -1.15, "PBEsol": -1.06}, {"member": "a vacancy of Si (built at Si45), 3.8 Å into the 4H-SiC from interface 2: C24, 2.1 Å from the defect's centre, with bonds to three Si", "HSE06": -2.78, "r²SCAN": -2.74, "PBEsol": -2.59}, {"member": "a vacancy of Si (built at Si45), 3.8 Å into the 4H-SiC from interface 2: C56, 2.0 Å from the defect's centre, with bonds to three Si", "note": "Going by the potential at this atom in our DFT code's HSE06, a cell of twice the area would add +0.13 eV to its line.", "HSE06": -2.64, "r²SCAN": -2.6, "PBEsol": -2.41}, {"member": "a vacancy of Si (built at Si59), 5.3 Å into the 4H-SiC from interface 2: C46, 2.1 Å from the defect's centre, with bonds to three Si", "HSE06": -2.78, "r²SCAN": -2.72, "PBEsol": -2.56}], "agreement": {"margin": 0.1, "all methods": {"on_each_member's_sign": {"agree": 4, "disagree": 0}, "on_each_pair's_order": {"agree": 5, "disagree": 0, "too_close_to_tell": 1}}, "r²SCAN against HSE06": {"on_each_member's_sign": {"agree": 4, "disagree": 0}, "on_each_pair's_order": {"agree": 5, "disagree": 0, "too_close_to_tell": 1}, "mean_difference": 0.0225, "mean_absolute_difference_as_percent_of_the_mean_size": 2.0, "mean_absolute_difference_in_changes_between_members_as_percent_of_their_mean_size": 6.4}, "PBEsol against HSE06": {"on_each_member's_sign": {"agree": 4, "disagree": 0}, "on_each_pair's_order": {"agree": 5, "disagree": 0, "too_close_to_tell": 1}, "mean_difference": 0.17, "mean_absolute_difference_as_percent_of_the_mean_size": 7.3, "mean_absolute_difference_in_changes_between_members_as_percent_of_their_mean_size": 11.6}}}, {"quantity": "the change that the defect makes in an atom's O 1s binding energy, in eV, with the defect in charge +1", "methods_and_checks": ["XPS binding energies by ΔSCF in VASP 6.6.1, with plane waves to 420 eV and PAW potentials, in the screened hybrid HSE06, the meta-GGA r²SCAN and the GGA PBEsol, each self-consistent. A binding energy is the total energy with one core electron taken from one atom, less the ground state's, with the atoms held. The valence electrons relax about the hole. The hole is spherical and has no spin, and the other core electrons are frozen, so there are no multiplets, spin–orbit splittings, satellites or widths. The structures were relaxed beforehand in our DFT code's HSE06. The runs have the one k-point (¼, ¼, ¼). The electron leaves the cell, and the hole's periodic images are removed by this study's own solution of Komsa and Pasquarello's model, with the layers' calculated optical permittivities. That leaves a lone hole at its nearest interface, with the thick layer on each side going on for ever, and with any layer of under 8.5 Å between them as it is. No layer has free carriers. The defect has the lowest form that a search found near its site, from starts that were built by rule or proposed by learned potentials. It's named as it was built, and its bonds show what it became. Only a few of the added and near atoms have a hole. Most near ones were picked for a bond to an added atom or for the largest change of their potential in our DFT code, so they aren't typical. Each charge has the spin that a search for lower electronic states found in our DFT code, and keeps it with the hole. Of the charges that stayed at the defect, those given are up to three that HSE06 has lowest as the Fermi level crosses the gap of 4H-SiC, with the one at its top, and the neutral one of a bare O vacancy. None under −4 was tried, and those over +4 only for some impurities and added protons. The defect's own images are removed by that model too, with static permittivities, and its cell is lined up with the clean stack at the far atoms. Each binding energy is calculated as a difference from the same line in a gas, and put on an absolute scale by the measured O 1s at 539.9 eV in H₂O (as given in Huang, J. Chem. Theory Comput., 20, 7990, 2024). A shift uses no measured value. The valence edge of 4H-SiC is its bulk's, at the layer's middle in the clean stack, in each functional's own bands, and a crystal's includes spin–orbit coupling. Its distance from this cell's last filled level is our DFT code's, with r²SCAN's for PBEsol. A measurement from the Fermi level is higher by that level's height over the edge. Against measurements, this study's HSE06 values (r²SCAN's at metals) were off on average by 0.32 eV (28.4%) in 55 shifts of atoms at interfaces or defects (with the right sign in 50 of the 51 of 0.3 eV or more), 0.33 eV (12.1%) in 16 shifts between layers (with the right sign in 16 of the 16 of 0.3 eV or more) and 0.42 eV (42% of a typical shift of 1 eV) in 38 lines counted from another element's or from a metal's Fermi level. Our marks are 25% with nine right signs in ten for each of the first two groups, and 0.5 eV for the third. By those, the first misses. Without GeO₂'s values, whose miss led us to change Ge's PAW file, the first group was 0.29 eV (26.6%) off, and the first misses. 49 more measured values have no calculated one. A measured peak's assignment to a bonding is itself often inferred, and some were measured on another shell, as Ga's and Ge's 3d. Of the shifts in the first two groups, O's 12 were 0.50 eV (32.1%) off. As a test of the frozen core, HSE06's shifts between gas molecules were set against all-electron ΔSCF in PySCF: O 1s was, on average over 15 shifts, 0.02 eV (1%) off. Each value is one atom's, in one small model, and atoms of one bonding differ by a few tenths of an eV in a glass. The core is frozen but for the hole."], "members": [{"member": "a vacancy of Si (built at Si13), 0.7 Å into the 4H-SiC from interface 2: O226, 1.4 Å from the defect's centre, with bonds to one C and one Si", "note": "With the defect in charge +1, a neighbouring C has moved into the vacant site; C14 lies 2.3 Å from its own site in the clean stack; C14 has moved onto the site of Si13; 4 bonds beyond the defect's own atoms have formed or broken, so the changes include a rearrangement of the stack.", "HSE06": 0.86, "r²SCAN": 0.81, "PBEsol": 0.82}, {"member": "a vacancy of Si (built at Si31), 2.2 Å into the 4H-SiC from interface 2: O235, 2.3 Å from the defect's centre, with bonds to three Si", "note": "With the defect in charge +1, a neighbouring C has moved into the vacant site; C12 lies 2.4 Å from its own site in the clean stack; O235 lies 3.2 Å from its own site in the clean stack; C12 has moved onto the site of Si31; 6 bonds beyond the defect's own atoms have formed or broken, so the changes include a rearrangement of the stack.", "HSE06": 2.05, "r²SCAN": 2.01, "PBEsol": 1.86}], "agreement": {"margin": 0.1, "all methods": {"on_each_member's_sign": {"agree": 2, "disagree": 0}, "on_each_pair's_order": {"agree": 1, "disagree": 0}}, "r²SCAN against HSE06": {"on_each_member's_sign": {"agree": 2, "disagree": 0}, "on_each_pair's_order": {"agree": 1, "disagree": 0}, "mean_difference": -0.045, "mean_absolute_difference_as_percent_of_the_mean_size": 3.1, "mean_absolute_difference_in_changes_between_members_as_percent_of_their_mean_size": 0.8}, "PBEsol against HSE06": {"on_each_member's_sign": {"agree": 2, "disagree": 0}, "on_each_pair's_order": {"agree": 1, "disagree": 0}, "mean_difference": -0.115, "mean_absolute_difference_as_percent_of_the_mean_size": 7.9, "mean_absolute_difference_in_changes_between_members_as_percent_of_their_mean_size": 12.6}}}, {"quantity": "the change that the defect makes in an atom's Si 2p binding energy, in eV, with the defect in charge +2", "methods_and_checks": ["XPS binding energies by ΔSCF in VASP 6.6.1, with plane waves to 420 eV and PAW potentials, in the screened hybrid HSE06, the meta-GGA r²SCAN and the GGA PBEsol, each self-consistent. A binding energy is the total energy with one core electron taken from one atom, less the ground state's, with the atoms held. The valence electrons relax about the hole. The hole is spherical and has no spin, and the other core electrons are frozen, so there are no multiplets, spin–orbit splittings, satellites or widths. The structures were relaxed beforehand in our DFT code's HSE06. The runs have the one k-point (¼, ¼, ¼). The electron leaves the cell, and the hole's periodic images are removed by this study's own solution of Komsa and Pasquarello's model, with the layers' calculated optical permittivities. That leaves a lone hole at its nearest interface, with the thick layer on each side going on for ever, and with any layer of under 8.5 Å between them as it is. No layer has free carriers. The defect has the lowest form that a search found near its site, from starts that were built by rule or proposed by learned potentials. It's named as it was built, and its bonds show what it became. Only a few of the added and near atoms have a hole. Most near ones were picked for a bond to an added atom or for the largest change of their potential in our DFT code, so they aren't typical. Each charge has the spin that a search for lower electronic states found in our DFT code, and keeps it with the hole. Of the charges that stayed at the defect, those given are up to three that HSE06 has lowest as the Fermi level crosses the gap of 4H-SiC, with the one at its top, and the neutral one of a bare O vacancy. None under −4 was tried, and those over +4 only for some impurities and added protons. The defect's own images are removed by that model too, with static permittivities, and its cell is lined up with the clean stack at the far atoms. Each binding energy is calculated as a difference from the same line in a gas, and put on an absolute scale by the measured Si 2p at 107.3 eV in SiH₄ (as given in Ozaki, arXiv:1607.05544, 2016). A shift uses no measured value. The valence edge of 4H-SiC is its bulk's, at the layer's middle in the clean stack, in each functional's own bands, and a crystal's includes spin–orbit coupling. Its distance from this cell's last filled level is our DFT code's, with r²SCAN's for PBEsol. A measurement from the Fermi level is higher by that level's height over the edge. Against measurements, this study's HSE06 values (r²SCAN's at metals) were off on average by 0.32 eV (28.4%) in 55 shifts of atoms at interfaces or defects (with the right sign in 50 of the 51 of 0.3 eV or more), 0.33 eV (12.1%) in 16 shifts between layers (with the right sign in 16 of the 16 of 0.3 eV or more) and 0.42 eV (42% of a typical shift of 1 eV) in 38 lines counted from another element's or from a metal's Fermi level. Our marks are 25% with nine right signs in ten for each of the first two groups, and 0.5 eV for the third. By those, the first misses. Without GeO₂'s values, whose miss led us to change Ge's PAW file, the first group was 0.29 eV (26.6%) off, and the first misses. 49 more measured values have no calculated one. A measured peak's assignment to a bonding is itself often inferred, and some were measured on another shell, as Ga's and Ge's 3d. Of the shifts in the first two groups, Si's 36 were 0.20 eV (10.8%) off. As a test of the frozen core, HSE06's shifts between gas molecules were set against all-electron ΔSCF in PySCF: Si 2p was, on average over 5 shifts, 0.26 eV (12%) too large. Each value is one atom's, in one small model, and atoms of one bonding differ by a few tenths of an eV in a glass. The core is frozen but for the hole."], "members": [{"member": "a vacancy of Si (built at Si13), 0.7 Å into the 4H-SiC from interface 2: Si15, 3.2 Å from the defect's centre, with bonds to two C and two O", "note": "With the defect in charge +2, a neighbouring C has moved into the vacant site; C14 lies 2.4 Å from its own site in the clean stack; C14 has moved onto the site of Si13; 4 bonds beyond the defect's own atoms have formed or broken, so the changes include a rearrangement of the stack.", "HSE06": 2.14, "r²SCAN": 2.1}, {"member": "a vacancy of Si (built at Si31), 2.2 Å into the 4H-SiC from interface 2: Si37, 3.0 Å from the defect's centre, with bonds to four C", "note": "With the defect in charge +2, a neighbouring C has moved into the vacant site; C12 lies 2.4 Å from its own site in the clean stack; O235 lies 3.2 Å from its own site in the clean stack; C12 has moved onto the site of Si31; 6 bonds beyond the defect's own atoms have formed or broken, so the changes include a rearrangement of the stack.", "HSE06": 1.04, "r²SCAN": 0.98}], "agreement": {"margin": 0.1, "r²SCAN against HSE06": {"on_each_member's_sign": {"agree": 2, "disagree": 0}, "on_each_pair's_order": {"agree": 1, "disagree": 0}, "mean_difference": -0.05, "mean_absolute_difference_as_percent_of_the_mean_size": 3.1, "mean_absolute_difference_in_changes_between_members_as_percent_of_their_mean_size": 1.8}}}, {"quantity": "the change that the defect makes in an atom's Si 2p binding energy, in eV, with the defect in charge +1", "methods_and_checks": ["XPS binding energies by ΔSCF in VASP 6.6.1, with plane waves to 420 eV and PAW potentials, in the screened hybrid HSE06, the meta-GGA r²SCAN and the GGA PBEsol, each self-consistent. A binding energy is the total energy with one core electron taken from one atom, less the ground state's, with the atoms held. The valence electrons relax about the hole. The hole is spherical and has no spin, and the other core electrons are frozen, so there are no multiplets, spin–orbit splittings, satellites or widths. The structures were relaxed beforehand in our DFT code's HSE06. The runs have the one k-point (¼, ¼, ¼). The electron leaves the cell, and the hole's periodic images are removed by this study's own solution of Komsa and Pasquarello's model, with the layers' calculated optical permittivities. That leaves a lone hole at its nearest interface, with the thick layer on each side going on for ever, and with any layer of under 8.5 Å between them as it is. No layer has free carriers. The defect has the lowest form that a search found near its site, from starts that were built by rule or proposed by learned potentials. It's named as it was built, and its bonds show what it became. Only a few of the added and near atoms have a hole. Most near ones were picked for a bond to an added atom or for the largest change of their potential in our DFT code, so they aren't typical. Each charge has the spin that a search for lower electronic states found in our DFT code, and keeps it with the hole. Of the charges that stayed at the defect, those given are up to three that HSE06 has lowest as the Fermi level crosses the gap of 4H-SiC, with the one at its top, and the neutral one of a bare O vacancy. None under −4 was tried, and those over +4 only for some impurities and added protons. The defect's own images are removed by that model too, with static permittivities, and its cell is lined up with the clean stack at the far atoms. Each binding energy is calculated as a difference from the same line in a gas, and put on an absolute scale by the measured Si 2p at 107.3 eV in SiH₄ (as given in Ozaki, arXiv:1607.05544, 2016). A shift uses no measured value. The valence edge of 4H-SiC is its bulk's, at the layer's middle in the clean stack, in each functional's own bands, and a crystal's includes spin–orbit coupling. Its distance from this cell's last filled level is our DFT code's, with r²SCAN's for PBEsol. A measurement from the Fermi level is higher by that level's height over the edge. Against measurements, this study's HSE06 values (r²SCAN's at metals) were off on average by 0.32 eV (28.4%) in 55 shifts of atoms at interfaces or defects (with the right sign in 50 of the 51 of 0.3 eV or more), 0.33 eV (12.1%) in 16 shifts between layers (with the right sign in 16 of the 16 of 0.3 eV or more) and 0.42 eV (42% of a typical shift of 1 eV) in 38 lines counted from another element's or from a metal's Fermi level. Our marks are 25% with nine right signs in ten for each of the first two groups, and 0.5 eV for the third. By those, the first misses. Without GeO₂'s values, whose miss led us to change Ge's PAW file, the first group was 0.29 eV (26.6%) off, and the first misses. 49 more measured values have no calculated one. A measured peak's assignment to a bonding is itself often inferred, and some were measured on another shell, as Ga's and Ge's 3d. Of the shifts in the first two groups, Si's 36 were 0.20 eV (10.8%) off. As a test of the frozen core, HSE06's shifts between gas molecules were set against all-electron ΔSCF in PySCF: Si 2p was, on average over 5 shifts, 0.26 eV (12%) too large. Each value is one atom's, in one small model, and atoms of one bonding differ by a few tenths of an eV in a glass. The core is frozen but for the hole."], "members": [{"member": "a vacancy of Si (built at Si13), 0.7 Å into the 4H-SiC from interface 2: Si15, 3.2 Å from the defect's centre, with bonds to two C and two O", "note": "With the defect in charge +1, a neighbouring C has moved into the vacant site; C14 lies 2.3 Å from its own site in the clean stack; C14 has moved onto the site of Si13; 4 bonds beyond the defect's own atoms have formed or broken, so the changes include a rearrangement of the stack.", "HSE06": 1.67, "r²SCAN": 1.65, "PBEsol": 1.51}, {"member": "a vacancy of Si (built at Si31), 2.2 Å into the 4H-SiC from interface 2: Si37, 3.0 Å from the defect's centre, with bonds to four C", "note": "With the defect in charge +1, a neighbouring C has moved into the vacant site; C12 lies 2.4 Å from its own site in the clean stack; O235 lies 3.2 Å from its own site in the clean stack; C12 has moved onto the site of Si31; 6 bonds beyond the defect's own atoms have formed or broken, so the changes include a rearrangement of the stack.", "HSE06": 0.5, "r²SCAN": 0.49, "PBEsol": 0.46}], "agreement": {"margin": 0.1, "all methods": {"on_each_member's_sign": {"agree": 2, "disagree": 0}, "on_each_pair's_order": {"agree": 1, "disagree": 0}}, "r²SCAN against HSE06": {"on_each_member's_sign": {"agree": 2, "disagree": 0}, "on_each_pair's_order": {"agree": 1, "disagree": 0}, "mean_difference": -0.015, "mean_absolute_difference_as_percent_of_the_mean_size": 1.4, "mean_absolute_difference_in_changes_between_members_as_percent_of_their_mean_size": 0.9}, "PBEsol against HSE06": {"on_each_member's_sign": {"agree": 2, "disagree": 0}, "on_each_pair's_order": {"agree": 1, "disagree": 0}, "mean_difference": -0.1, "mean_absolute_difference_as_percent_of_the_mean_size": 9.2, "mean_absolute_difference_in_changes_between_members_as_percent_of_their_mean_size": 10.3}}}, {"quantity": "the change that the defect makes in an atom's C 1s binding energy, in eV, with the defect in charge +2", "methods_and_checks": ["XPS binding energies by ΔSCF in VASP 6.6.1, with plane waves to 420 eV and PAW potentials, in the screened hybrid HSE06, the meta-GGA r²SCAN and the GGA PBEsol, each self-consistent. A binding energy is the total energy with one core electron taken from one atom, less the ground state's, with the atoms held. The valence electrons relax about the hole. The hole is spherical and has no spin, and the other core electrons are frozen, so there are no multiplets, spin–orbit splittings, satellites or widths. The structures were relaxed beforehand in our DFT code's HSE06. The runs have the one k-point (¼, ¼, ¼). The electron leaves the cell, and the hole's periodic images are removed by this study's own solution of Komsa and Pasquarello's model, with the layers' calculated optical permittivities. That leaves a lone hole at its nearest interface, with the thick layer on each side going on for ever, and with any layer of under 8.5 Å between them as it is. No layer has free carriers. The defect has the lowest form that a search found near its site, from starts that were built by rule or proposed by learned potentials. It's named as it was built, and its bonds show what it became. Only a few of the added and near atoms have a hole. Most near ones were picked for a bond to an added atom or for the largest change of their potential in our DFT code, so they aren't typical. Each charge has the spin that a search for lower electronic states found in our DFT code, and keeps it with the hole. Of the charges that stayed at the defect, those given are up to three that HSE06 has lowest as the Fermi level crosses the gap of 4H-SiC, with the one at its top, and the neutral one of a bare O vacancy. None under −4 was tried, and those over +4 only for some impurities and added protons. The defect's own images are removed by that model too, with static permittivities, and its cell is lined up with the clean stack at the far atoms. Each binding energy is calculated as a difference from the same line in a gas, and put on an absolute scale by the measured C 1s at 290.91 eV in CH₄ (as given in Huang, J. Chem. Theory Comput., 20, 7990, 2024). A shift uses no measured value. The valence edge of 4H-SiC is its bulk's, at the layer's middle in the clean stack, in each functional's own bands, and a crystal's includes spin–orbit coupling. Its distance from this cell's last filled level is our DFT code's, with r²SCAN's for PBEsol. A measurement from the Fermi level is higher by that level's height over the edge. Against measurements, this study's HSE06 values (r²SCAN's at metals) were off on average by 0.32 eV (28.4%) in 55 shifts of atoms at interfaces or defects (with the right sign in 50 of the 51 of 0.3 eV or more), 0.33 eV (12.1%) in 16 shifts between layers (with the right sign in 16 of the 16 of 0.3 eV or more) and 0.42 eV (42% of a typical shift of 1 eV) in 38 lines counted from another element's or from a metal's Fermi level. Our marks are 25% with nine right signs in ten for each of the first two groups, and 0.5 eV for the third. By those, the first misses. Without GeO₂'s values, whose miss led us to change Ge's PAW file, the first group was 0.29 eV (26.6%) off, and the first misses. 49 more measured values have no calculated one. A measured peak's assignment to a bonding is itself often inferred, and some were measured on another shell, as Ga's and Ge's 3d. As a test of the frozen core, HSE06's shifts between gas molecules were set against all-electron ΔSCF in PySCF: C 1s was, on average over 6 shifts, 0.09 eV (2%) off, mostly too large. Each value is one atom's, in one small model, and atoms of one bonding differ by a few tenths of an eV in a glass. The core is frozen but for the hole."], "members": [{"member": "a vacancy of Si (built at Si45), 3.8 Å into the 4H-SiC from interface 2: C24, 1.6 Å from the defect's centre, with bonds to three Si and one C", "note": "With the defect in charge +2, a neighbouring C has moved into the vacant site; C56 lies 2.4 Å from its own site in the clean stack; C56 has moved onto the site of Si45.", "HSE06": 1.85, "r²SCAN": 1.72}, {"member": "a vacancy of Si (built at Si59), 5.3 Å into the 4H-SiC from interface 2: C60, 1.7 Å from the defect's centre, with bonds to three Si and one C", "note": "With the defect in charge +2, a neighbouring C has moved into the vacant site; C46 lies 2.4 Å from its own site in the clean stack; C46 has moved onto the site of Si59.", "HSE06": 1.85, "r²SCAN": 1.78, "PBEsol": 1.66}, {"member": "a vacancy of Si (built at Si77), 6.8 Å into the 4H-SiC from interface 2: C56, 1.6 Å from the defect's centre, with bonds to three Si and one C", "note": "With the defect in charge +2, a neighbouring C has moved into the vacant site; C88 lies 2.4 Å from its own site in the clean stack; C88 has moved onto the site of Si77.", "HSE06": 1.9, "r²SCAN": 1.84, "PBEsol": 1.71}], "agreement": {"margin": 0.1, "all methods": {"on_each_member's_sign": {"agree": 3, "disagree": 0}, "on_each_pair's_order": {"agree": 0, "disagree": 0, "too_close_to_tell": 3}}, "r²SCAN against HSE06": {"on_each_member's_sign": {"agree": 3, "disagree": 0}, "on_each_pair's_order": {"agree": 0, "disagree": 0, "too_close_to_tell": 3}, "mean_difference": -0.0867, "mean_absolute_difference_as_percent_of_the_mean_size": 4.6, "mean_absolute_difference_in_changes_between_members_as_percent_of_their_mean_size": null}, "PBEsol against HSE06": {"on_each_member's_sign": {"agree": 2, "disagree": 0}, "on_each_pair's_order": {"agree": 0, "disagree": 0, "too_close_to_tell": 1}, "mean_difference": -0.19, "mean_absolute_difference_as_percent_of_the_mean_size": 10.1, "mean_absolute_difference_in_changes_between_members_as_percent_of_their_mean_size": null}}}, {"quantity": "the change that the defect makes in an atom's C 1s binding energy, in eV, with the defect in charge +1", "methods_and_checks": ["XPS binding energies by ΔSCF in VASP 6.6.1, with plane waves to 420 eV and PAW potentials, in the screened hybrid HSE06, the meta-GGA r²SCAN and the GGA PBEsol, each self-consistent. A binding energy is the total energy with one core electron taken from one atom, less the ground state's, with the atoms held. The valence electrons relax about the hole. The hole is spherical and has no spin, and the other core electrons are frozen, so there are no multiplets, spin–orbit splittings, satellites or widths. The structures were relaxed beforehand in our DFT code's HSE06. The runs have the one k-point (¼, ¼, ¼). The electron leaves the cell, and the hole's periodic images are removed by this study's own solution of Komsa and Pasquarello's model, with the layers' calculated optical permittivities. That leaves a lone hole at its nearest interface, with the thick layer on each side going on for ever, and with any layer of under 8.5 Å between them as it is. No layer has free carriers. The defect has the lowest form that a search found near its site, from starts that were built by rule or proposed by learned potentials. It's named as it was built, and its bonds show what it became. Only a few of the added and near atoms have a hole. Most near ones were picked for a bond to an added atom or for the largest change of their potential in our DFT code, so they aren't typical. Each charge has the spin that a search for lower electronic states found in our DFT code, and keeps it with the hole. Of the charges that stayed at the defect, those given are up to three that HSE06 has lowest as the Fermi level crosses the gap of 4H-SiC, with the one at its top, and the neutral one of a bare O vacancy. None under −4 was tried, and those over +4 only for some impurities and added protons. The defect's own images are removed by that model too, with static permittivities, and its cell is lined up with the clean stack at the far atoms. Each binding energy is calculated as a difference from the same line in a gas, and put on an absolute scale by the measured C 1s at 290.91 eV in CH₄ (as given in Huang, J. Chem. Theory Comput., 20, 7990, 2024). A shift uses no measured value. The valence edge of 4H-SiC is its bulk's, at the layer's middle in the clean stack, in each functional's own bands, and a crystal's includes spin–orbit coupling. Its distance from this cell's last filled level is our DFT code's, with r²SCAN's for PBEsol. A measurement from the Fermi level is higher by that level's height over the edge. Against measurements, this study's HSE06 values (r²SCAN's at metals) were off on average by 0.32 eV (28.4%) in 55 shifts of atoms at interfaces or defects (with the right sign in 50 of the 51 of 0.3 eV or more), 0.33 eV (12.1%) in 16 shifts between layers (with the right sign in 16 of the 16 of 0.3 eV or more) and 0.42 eV (42% of a typical shift of 1 eV) in 38 lines counted from another element's or from a metal's Fermi level. Our marks are 25% with nine right signs in ten for each of the first two groups, and 0.5 eV for the third. By those, the first misses. Without GeO₂'s values, whose miss led us to change Ge's PAW file, the first group was 0.29 eV (26.6%) off, and the first misses. 49 more measured values have no calculated one. A measured peak's assignment to a bonding is itself often inferred, and some were measured on another shell, as Ga's and Ge's 3d. As a test of the frozen core, HSE06's shifts between gas molecules were set against all-electron ΔSCF in PySCF: C 1s was, on average over 6 shifts, 0.09 eV (2%) off, mostly too large. Each value is one atom's, in one small model, and atoms of one bonding differ by a few tenths of an eV in a glass. The core is frozen but for the hole."], "members": [{"member": "a vacancy of Si (built at Si45), 3.8 Å into the 4H-SiC from interface 2: C24, 1.7 Å from the defect's centre, with bonds to three Si and one C", "note": "With the defect in charge +1, a neighbouring C has moved into the vacant site; C56 lies 2.4 Å from its own site in the clean stack; C56 has moved onto the site of Si45.", "HSE06": 1.09, "r²SCAN": 1.08, "PBEsol": 1.04}, {"member": "a vacancy of Si (built at Si59), 5.3 Å into the 4H-SiC from interface 2: C46, 1.7 Å from the defect's centre, with bonds to three Si and one C", "note": "With the defect in charge +1, a neighbouring C has moved into the vacant site; C78 has moved onto the site of Si59.", "HSE06": 1.09, "r²SCAN": 1.07, "PBEsol": 1.02}, {"member": "a vacancy of Si (built at Si59), 5.3 Å into the 4H-SiC from interface 2: C60, 1.7 Å from the defect's centre, with bonds to three Si and one C", "note": "With the defect in charge +1, a neighbouring C has moved into the vacant site; C78 has moved onto the site of Si59.", "HSE06": 1.15, "r²SCAN": 1.13, "PBEsol": 1.08}, {"member": "a vacancy of Si (built at Si77), 6.8 Å into the 4H-SiC from interface 2: C56, 1.7 Å from the defect's centre, with bonds to three Si and one C", "note": "With the defect in charge +1, a neighbouring C has moved into the vacant site; C88 lies 2.4 Å from its own site in the clean stack; C88 has moved onto the site of Si77.", "HSE06": 1.13, "r²SCAN": 1.11, "PBEsol": 1.08}, {"member": "a vacancy of Si (built at Si77), 6.8 Å into the 4H-SiC from interface 2: C88, 0.5 Å from the defect's centre, with bonds to three C", "note": "With the defect in charge +1, a neighbouring C has moved into the vacant site; C88 lies 2.4 Å from its own site in the clean stack; C88 has moved onto the site of Si77.", "HSE06": 2.67, "r²SCAN": 2.59}], "agreement": {"margin": 0.1, "all methods": {"on_each_member's_sign": {"agree": 5, "disagree": 0}, "on_each_pair's_order": {"agree": 4, "disagree": 0, "too_close_to_tell": 6}}, "r²SCAN against HSE06": {"on_each_member's_sign": {"agree": 5, "disagree": 0}, "on_each_pair's_order": {"agree": 4, "disagree": 0, "too_close_to_tell": 6}, "mean_difference": -0.03, "mean_absolute_difference_as_percent_of_the_mean_size": 2.1, "mean_absolute_difference_in_changes_between_members_as_percent_of_their_mean_size": 4.3}, "PBEsol against HSE06": {"on_each_member's_sign": {"agree": 4, "disagree": 0}, "on_each_pair's_order": {"agree": 0, "disagree": 0, "too_close_to_tell": 6}, "mean_difference": -0.06, "mean_absolute_difference_as_percent_of_the_mean_size": 5.4, "mean_absolute_difference_in_changes_between_members_as_percent_of_their_mean_size": null}}}, {"quantity": "the change that the defect makes in an atom's C 1s binding energy, in eV, with the defect in charge −3", "methods_and_checks": ["XPS binding energies by ΔSCF in VASP 6.6.1, with plane waves to 420 eV and PAW potentials, in the screened hybrid HSE06, the meta-GGA r²SCAN and the GGA PBEsol, each self-consistent. A binding energy is the total energy with one core electron taken from one atom, less the ground state's, with the atoms held. The valence electrons relax about the hole. The hole is spherical and has no spin, and the other core electrons are frozen, so there are no multiplets, spin–orbit splittings, satellites or widths. The structures were relaxed beforehand in our DFT code's HSE06. The runs have the one k-point (¼, ¼, ¼). The electron leaves the cell, and the hole's periodic images are removed by this study's own solution of Komsa and Pasquarello's model, with the layers' calculated optical permittivities. That leaves a lone hole at its nearest interface, with the thick layer on each side going on for ever, and with any layer of under 8.5 Å between them as it is. No layer has free carriers. The defect has the lowest form that a search found near its site, from starts that were built by rule or proposed by learned potentials. It's named as it was built, and its bonds show what it became. Only a few of the added and near atoms have a hole. Most near ones were picked for a bond to an added atom or for the largest change of their potential in our DFT code, so they aren't typical. Each charge has the spin that a search for lower electronic states found in our DFT code, and keeps it with the hole. Of the charges that stayed at the defect, those given are up to three that HSE06 has lowest as the Fermi level crosses the gap of 4H-SiC, with the one at its top, and the neutral one of a bare O vacancy. None under −4 was tried, and those over +4 only for some impurities and added protons. The defect's own images are removed by that model too, with static permittivities, and its cell is lined up with the clean stack at the far atoms. Each binding energy is calculated as a difference from the same line in a gas, and put on an absolute scale by the measured C 1s at 290.91 eV in CH₄ (as given in Huang, J. Chem. Theory Comput., 20, 7990, 2024). A shift uses no measured value. The valence edge of 4H-SiC is its bulk's, at the layer's middle in the clean stack, in each functional's own bands, and a crystal's includes spin–orbit coupling. Its distance from this cell's last filled level is our DFT code's, with r²SCAN's for PBEsol. A measurement from the Fermi level is higher by that level's height over the edge. Against measurements, this study's HSE06 values (r²SCAN's at metals) were off on average by 0.32 eV (28.4%) in 55 shifts of atoms at interfaces or defects (with the right sign in 50 of the 51 of 0.3 eV or more), 0.33 eV (12.1%) in 16 shifts between layers (with the right sign in 16 of the 16 of 0.3 eV or more) and 0.42 eV (42% of a typical shift of 1 eV) in 38 lines counted from another element's or from a metal's Fermi level. Our marks are 25% with nine right signs in ten for each of the first two groups, and 0.5 eV for the third. By those, the first misses. Without GeO₂'s values, whose miss led us to change Ge's PAW file, the first group was 0.29 eV (26.6%) off, and the first misses. 49 more measured values have no calculated one. A measured peak's assignment to a bonding is itself often inferred, and some were measured on another shell, as Ga's and Ge's 3d. As a test of the frozen core, HSE06's shifts between gas molecules were set against all-electron ΔSCF in PySCF: C 1s was, on average over 6 shifts, 0.09 eV (2%) off, mostly too large. Each value is one atom's, in one small model, and atoms of one bonding differ by a few tenths of an eV in a glass. The core is frozen but for the hole."], "members": [{"member": "a vacancy of Si (built at Si45), 3.8 Å into the 4H-SiC from interface 2: C24, 2.1 Å from the defect's centre, with bonds to three Si", "HSE06": -3.29, "r²SCAN": -3.23, "PBEsol": -3.05}, {"member": "a vacancy of Si (built at Si45), 3.8 Å into the 4H-SiC from interface 2: C56, 2.1 Å from the defect's centre, with bonds to three Si", "HSE06": -3.21, "r²SCAN": -3.16, "PBEsol": -2.97}, {"member": "a vacancy of Si (built at Si59), 5.3 Å into the 4H-SiC from interface 2: C46, 2.1 Å from the defect's centre, with bonds to three Si", "HSE06": -3.24, "r²SCAN": -3.18, "PBEsol": -2.99}, {"member": "a vacancy of Si (built at Si59), 5.3 Å into the 4H-SiC from interface 2: C60, 2.0 Å from the defect's centre, with bonds to three Si", "HSE06": -3.16, "r²SCAN": -3.11}, {"member": "a vacancy of Si (built at Si77), 6.8 Å into the 4H-SiC from interface 2: C56, 2.1 Å from the defect's centre, with bonds to three Si", "HSE06": -3.2, "r²SCAN": -3.15}, {"member": "a vacancy of Si (built at Si77), 6.8 Å into the 4H-SiC from interface 2: C88, 2.1 Å from the defect's centre, with bonds to three Si", "HSE06": -3.19, "r²SCAN": -3.14}], "agreement": {"margin": 0.1, "all methods": {"on_each_member's_sign": {"agree": 6, "disagree": 0}, "on_each_pair's_order": {"agree": 1, "disagree": 0, "too_close_to_tell": 14}}, "r²SCAN against HSE06": {"on_each_member's_sign": {"agree": 6, "disagree": 0}, "on_each_pair's_order": {"agree": 1, "disagree": 0, "too_close_to_tell": 14}, "mean_difference": 0.0533, "mean_absolute_difference_as_percent_of_the_mean_size": 1.7, "mean_absolute_difference_in_changes_between_members_as_percent_of_their_mean_size": null}, "PBEsol against HSE06": {"on_each_member's_sign": {"agree": 3, "disagree": 0}, "on_each_pair's_order": {"agree": 0, "disagree": 0, "too_close_to_tell": 3}, "mean_difference": 0.243, "mean_absolute_difference_as_percent_of_the_mean_size": 7.5, "mean_absolute_difference_in_changes_between_members_as_percent_of_their_mean_size": null}}}]}